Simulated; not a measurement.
{"formula": "TiBr4", "space_group": "Pa-3", "property": "relaxed structure and ground state", "method": {"name": "PBE+D3", "program": "dft", "in_general": "The crystal is relaxed with density functional theory in a plane-wave PAW code, using PBE+D3, with spin. That is PBE, a GGA functional, with the D3(BJ) correction for dispersion forces. DFT starts from a learned potential's guess (PET-MAD or PET-OMat) where that lies near the starting structure, and from the starting structure too where the guess goes far. A few collinear magnetic orders are tried wherever a moment survives, and the relaxation keeps the starting symmetry unless such an order lowers it. All this is at 0 K, for perfectly ordered crystals, without zero-point energy, spin–orbit coupling or a Hubbard U."}, "structure": {"cell": {"a": 11.135}, "sites": [["Ti", "8c", 0.1284, 0.1284, 0.1284], ["Br", "8c", 0.2491, 0.2491, 0.2491], ["Br", "24d", 0.0055, 0.2489, 0.0095]], "relaxed_in": "PBE+D3", "starting_structure": "a measured one from the Crystallography Open Database", "before_relaxation": {"space_group": "Pa-3", "cell": {"a": 11.258}, "sites": [["Ti", "8c", 0.1311, 0.1311, 0.1311], ["Br", "8c", 0.248, 0.248, 0.248], ["Br", "24d", 0.0094, 0.2482, 0.0165]]}}, "values": {"volume_Å3_per_atom": 34.51, "density_g_per_cm3": 3.54, "formation_energy_eV_per_atom": -1.138, "band_gap_eV": 2.65, "least_direct_gap_eV": 2.65, "magnetic_order": "none"}, "measured": ["Measured at an unlisted temperature: a = 11.258 Å (Zhurnal Neorganicheskoi Khimii 35, 882, 1990; COD 1535632). The relaxed volume is 3.2% smaller. In the measured cell, the relaxed fractional coordinates put every atom within 0.10 Å of its measured place."], "notes_on_the_results": {"notes": ["Relaxed TiBr₄: space group Pa-3, 40 atoms in the primitive cell, 34.51 Å³ per atom, 3.54 g/cm³", "Neighbours: Ti has 4 Br at 2.33 Å [TiBr₄ tetrahedron]. Br1 has 1 Ti at 2.33 Å. Br2 has 1 Ti at 2.33 Å.", "The strongest bonds, judged by their lengths, form separate TiBr₄ groups, and the shortest contact between those is Br–Br at 3.92 Å.", "Formation energy: −1.138 eV per atom, from ω-Ti (space group P6/mmm; PBE+D3 puts this form 15 meV per atom lower than hcp Ti) and solid Br₂ (space group Cmce).", "Magnetism: no moments survive from a start with parallel spins.", "Band gap (PBE+D3): 2.65 eV, direct, at Γ."]}, "run_times": {"this_calculation": ["The learned potential PET-MAD, first guess at the structure, which DFT may not use (40 atoms): 17 s on 4 vCPUs (AMD EPYC).", "PBE+D3 single point (40 atoms, 2×2×2 k-mesh, spin-polarised): 23 s on 4 vCPUs (AMD EPYC).", "PBE+D3 relaxation, 2 runs (40 atoms): 8 s (32 k-points, 2 steps) and 9 s (2×2×2 k-mesh, 5 steps) on 16 vCPUs (AMD EPYC).", "PBE+D3 single point with band energies (40 atoms, 2×2×2 k-mesh, bands at 18 k-points): 17 s on 16 vCPUs (AMD EPYC).", "PBE+D3 single point with band energies (40 atoms, 2×2×2 k-mesh, bands at 2 k-points): 12 s on 4 vCPUs (AMD EPYC).", "s-dftd3, D3 dispersion energies at several volumes (40 atoms): 2 s on 4 vCPUs (AMD EPYC).", "Together these used 13 vCPU-minutes."]}}